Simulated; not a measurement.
{"formula": "NiRh4Pt4", "space_group": "I4/mmm", "property": "electric field gradients and quadrupole couplings", "method": {"name": "r²SCAN", "program": "our DFT code", "known_error": "These runs use our DFT code's usual PAW data, as the ground state did."}, "notes": ["The gradients are for atoms at rest. Vzz is the tensor's principal value of largest size. A coupling is the size of eQVzz/h, for the isotope's tabulated quadrupole moment Q (Stone, IAEA, INDC(NDS)-0833, 2021).", "Spin–orbit coupling is left out, which can move the gradients at and beside Pt. In our tests it moved some heavy elements' by next to nothing, and Bi's in Bi₂Se₃ by over half.", "We haven't compared a gradient at Pt with measurement, so the known error doesn't cover it.", "The gradients are those of the magnetic state, whose order, uneven filling of the orbitals or slight distortion can give a site a gradient or an asymmetry that the structure's symmetry forbids. Where it makes a site's atoms differ, the largest is given. An NQR line leaves out the hyperfine field of that order, which would split it.", "The remaining notes are on the crystal's structure and ground state.", "r²SCAN can give a metal moments that are too large, or that the real one lacks, and can choose the wrong order."], "caution": "Some of these results are doubtful; see the notes after them.", "values": {"sites": {"Ni": {"Vzz_1e21_V_per_m2": 3.68, "asymmetry": 0.0, "isotope": "61Ni", "quadrupole_coupling_size_MHz": 14.4, "highest_NQR_line_MHz": 7.21}, "Rh": {"Vzz_1e21_V_per_m2": -0.29, "asymmetry": 0.43}, "Pt": {"Vzz_1e21_V_per_m2": 1.59, "asymmetry": 0.32, "Vzz_axis": "along c"}}}, "structure": {"cell": {"a": 8.191, "c": 3.818}, "sites": [["Ni", "2a", 0, 0, 0], ["Rh", "8i", 0.3375, 0, 0], ["Pt", "8h", 0.3357, 0.3357, 0]], "relaxed_in": "r²SCAN", "starting_structure": "a calculated one from the Alexandria database"}, "ground_state": {"method": "r²SCAN", "program": "our DFT code", "energy_above_hull_meV_per_atom": 23, "magnetic_order": "ferromagnetic"}, "notes_on_the_results": {"notes": ["At Pt, a coarser mesh of k-points changes the gradient by 6%.", "By Löwdin's projections in our DFT code, Pt's d orbitals hold 8.91 electrons, and dxy + dx²−y² − (dxz + dyz)/2 − dz² is −0.04, with z along the axis of Vzz. These counts move charge from anions to cations, so they compare only between sites with like neighbours, and to about 0.03 electron. A positive imbalance makes Vzz more positive, but uneven p orbitals, which aren't counted, often outweigh it.", "The gradient at Pt is what is left of large parts that cancel.", "The gradient at Ni is less sure than the known error says. In our repeats of gradients over 0.3 × 10²¹ V/m² that passed our other checks, our DFT code's and VASP's sizes differed by over a quarter at 17 of 48 sites of Ni, against 4% of the sites of most other elements.", "At Ni and Rh, a coarser mesh of k-points may change the gradient by up to a quarter, or by 0.04 × 10²¹ V/m² where it is small."]}, "run_times": {"this_property": ["Our DFT code, r²SCAN single point with electric field gradients (9 atoms, 3,000 k-points, spin-polarised): 47 s on 16 vCPUs (Intel Xeon).", "Our DFT code, r²SCAN single point with electric field gradients on a coarser k-mesh as a check (9 atoms, 1,536 k-points, spin-polarised): 3.5 min on 4 vCPUs (Intel Xeon).", "Our DFT code, r²SCAN single point (9 atoms, 1,280 k-points, spin-polarised): 47 s on 16 vCPUs (AMD EPYC).", "Together these used 39 vCPU-minutes."]}}